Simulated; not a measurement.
{"formula": "Er2BiO2", "space_group": "I4/mmm", "property": "orbital make-up of the electronic states", "method": {"name": "r²SCAN, with Löwdin's projections of the states", "program": "our DFT code", "known_error": "In our tests on 61 crystals, our DFT code and VASP agreed within 0.05 eV on a centre and 1 point on a share nine times in ten, but another choice of orbitals often changes a share by 10 to 60% of itself, and typically moves a centre by 0.1 eV, or by 0.3 for an early metal's d and 0.7 for a metal's p."}, "notes": ["Our DFT code projects the states on free atoms' orbitals, made orthogonal by Löwdin's method, and our own script averages over energy, so counts and shares are approximate.", "A shell's centre is the mean energy of the middle 80% of its filled states, over all its element's atoms, and its marks are the means around their 10% and 90% points. Its count includes its share of the bonds, so a formally empty shell has one too.", "What a shell has below the lowest energy that is counted, as in the 2s bands of N, O and F, is left out, so its count can be short.", "Energies are from the Fermi level, and states are counted down to −12 eV, or −17 for Bi 6s. A shell may have gaps between its marks, so its centre is a mean and needn't be a level. Weight in a distant band can pull a mark far out, and the centre too.", "Densities of states are of both spins, and are converged to about 5%, except beside narrow peaks and in dips. Those at the Fermi level are averaged over about 0.1 eV, so beside a steep edge they take in its tail.", "The rest of the states lies in shells that aren't named, such as most elements' outer s, or in no orbital, as between the atoms. Most metals' empty p shells aren't projected on, so their neighbours' counts and shares take in part of that weight.", "The d shell of Er is wide enough to take in part of the neighbours' states, so its weight in the filled states and at the Fermi level can be too high.", "These states are calculated without spin–orbit coupling, which would split Bi 6p.", "The remaining notes are on the crystal's structure and ground state.", "Er is calculated as trivalent, with its 4f electrons held in the core, so their moment and levels are left out. Its PAW file is pslibrary's, regenerated with an added f projector that was set by agreement with VASP.", "The ground state's values with spin–orbit coupling are our DFT code's without it, plus the changes that VASP finds in r²SCAN, since our DFT code can't add it with our PAW files that hold 4f electrons in the core."], "structure": {"cell": {"a": 3.821, "c": 13.333}, "sites": [["Er", "4e", 0, 0, 0.3311], ["Bi", "2a", 0, 0, 0], ["O", "4d", 0, 0.5, 0.25]], "relaxed_in": "r²SCAN", "starting_structure": "a calculated one from the Materials Project"}, "values": {"filled_shells": {"Er 5d": {"electrons_per_atom": 1.4, "centre_eV": -4.75, "lower_mark_eV": -7.5, "upper_mark_eV": -1.5}, "Bi 6s": {"electrons_per_atom": 1.8, "centre_eV": -10.76, "lower_mark_eV": -11.4, "upper_mark_eV": -8.5}, "Bi 6p": {"electrons_per_atom": 3.7, "centre_eV": -2.14, "lower_mark_eV": -3.9, "upper_mark_eV": -0.9}, "O 2p": {"electrons_per_atom": 4.9, "centre_eV": -5.06, "lower_mark_eV": -6.2, "upper_mark_eV": -3.6}}, "states_at_the_fermi_level_per_eV_per_atom": 0.11, "mean_states_per_eV_per_atom_in_ranges_from_the_fermi_level": {"−1.5 to 0 eV": 0.17, "−0.3 to 0 eV": 0.11, "0 to 0.3 eV": 0.11, "0 to 1.5 eV": 0.15}, "shares_at_the_fermi_level_percent": {"Bi 6p": 71, "Er 5d": 18, "O 2p": 3, "Bi 6s": 3, "the rest": 5}, "states_at_the_fermi_level_per_eV_per_atom_of_its_element": {"Er 5d": 0.051, "Bi 6s": 0.015, "Bi 6p": 0.39, "O 2p": 0.009}}, "ground_state": {"method": "r²SCAN", "program": "our DFT code", "energy_above_hull_meV_per_atom": 0, "magnetic_order_without_4f_moments": "none"}, "notes_on_the_results": {"notes": ["Within 1.5 eV of the Fermi level the density of states, per eV and atom and averaged over about 0.1 eV, is highest (0.34) at −1.30 eV. Within 1.5 eV of the Fermi level it is lowest (0.11) at −0.50 eV."]}, "run_times": {"this_property": ["Our DFT code, r²SCAN single point with density of states (5 atoms, 10×10×10 k-mesh, 18×18×18 k-mesh for the density of states): 9 s on 16 vCPUs (AMD EPYC)."]}}